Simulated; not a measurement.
{"material": "amorphous Ge₅₀Se₅₀", "family": "infrared chalcogenide glasses", "design": {"base": "Se", "second": "Ge", "second_percent": 50, "third": null, "third_percent": 0, "fourth": null, "fourth_percent": 0}, "nominal_atomic_percent": {"Ge": 50.0, "Se": 50.0}, "method": "A learned potential (a NEP) cooled 6 melts of about 100 atoms (starting temperature 1200 K) at 0.7 K/ps, under 0.3 GPa, and another, PET-MAD, annealed them. r²SCAN+rVV10 then relaxed each glass's atoms and volume at 0 K. The melts were cooled under a load, which was chosen to bring six trial glasses near their measured densities. So fast a quench leaves more disorder than a real glass has, and the composition may really crystallise or unmix. VASP then calculated the cells in r²SCAN+rVV10 at one k-point, without spin. A cell counts as relaxed if no force is over 0.15 eV/Å. A learned potential proposes how the ions follow a strain or a field, and directions in which it slides are pinned. That can leave one cell's modulus a fifth too high. The moduli are Voigt's averages, an upper bound. Neighbours are counted within 0.4 Å of the sum of their covalent radii but not across four-membered rings, and their means are over the atoms. The mean bond length averages each kind of bond's median. The formation energy is from the elements' crystals and molecules, whose runs had their own cutoff and k-meshes, with no correction. The electrons' responses are plain r²SCAN's. The spectrum is of independent electrons on a finer mesh, with the empty bands raised by HSE06's shift. Tauc's line is fitted where α is 100,000 to 400,000 per cm. The index is at 1550 nm, from that spectrum alone. The index leaves out the defects' absorption, below the Tauc gap or under 0.25 eV in r²SCAN. A nearly gapless cell's index can be a fifth from the others'.", "check_against_measurements": {"summary": "Against measurements on chalcogenide films and glasses, this method's mean error, and its root-mean-square error in a change, were: density 3% low and 4% (32 cases, and 1 with no value); Young's modulus 14% low and 20% (32 cases); index 7% high and 11% (18 cases); dielectric constant κ 4% high and 24% (8 cases, and 2 with no value); Tauc gap 22% low and 29% (27 cases). Over amorphous materials of all sorts, they were 1% high and 2% for 50 bond lengths, and 1% high and 13% for 53 coordination numbers. Between like materials the Tauc gap did no better than predicting no change. There were too few cases to judge dielectric constant κ. No formation energy or thermal conductivity was compared.", "properties": {"density": {"bar": "met", "least_change_taken_as_resolved": "10%"}, "Young's modulus": {"bar": "missed, with an error in a change of 20%, against a bar of 13% and 44% for predicting no change", "least_change_taken_as_resolved": "22%"}, "refractive index": {"bar": "missed, with an error in a change of 11%, against a bar of 3.5% and 22% for predicting no change", "least_change_taken_as_resolved": "13%"}, "mean bond length": {"bar": "missed, with an error in a change of 2.7% among films, against a bar of 2% and 22% for predicting no change", "least_change_taken_as_resolved": "4%"}, "mean coordination number": {"bar": "missed, with an error in a change of 13% (15% among films), against a bar of 10% and 69% for predicting no change", "least_change_taken_as_resolved": "17%"}}, "failed": {"Tauc gap, between like materials": "an error in a change of 29%, against a bar of 9% and 24% for predicting no change"}}, "remarks": ["Tauc's line is fitted to the cells' mean r²SCAN spectrum of independent electrons, raised by that much, where α is 100,000 to 400,000 cm⁻¹."], "density_g_per_cm3": {"mean": 4.778, "standard_error": 0.019, "cells": 6}, "youngs_modulus_gpa": {"mean": 30.364, "standard_error": 1.211, "cells": 6}, "refractive_index": {"mean": 3.553, "standard_error": 0.031, "cells": 4}, "static_dielectric_constant": {"mean": 19.982, "standard_error": 1.073, "cells": 4}, "tauc_gap_ev": {"mean": 0.841, "standard_error": 0.041, "cells": 4}, "mean_coordination": {"mean": 3.01, "standard_error": 0.016, "cells": 6}, "mean_bond_length_angstrom": {"mean": 2.483, "standard_error": 0.006, "cells": 6}, "formation_energy_ev_per_atom": {"mean": -0.117, "standard_error": 0.001, "cells": 6}, "reuss_lower_bound_on_youngs_modulus_gpa": 28.896, "neighbours": {"Ge": {"Ge": {"number": 1.18, "median_distance_angstrom": 2.526}, "Se": {"number": 2.42, "median_distance_angstrom": 2.473}}, "Se": {"Ge": {"number": 2.42, "median_distance_angstrom": 2.473}}}, "spectrum": {"note": "Near and below the gap it includes the defect states that so fast a quench leaves.", "photon_energy_ev": [0.3, 0.8, 1.3, 1.8, 2.3, 2.8, 3.3, 3.8], "epsilon_2": [0.0, 0.589, 2.673, 5.332, 7.252, 8.962, 10.57, 11.641]}, "notes_on_the_results": {"remarks": ["HSE06's highest filled and lowest empty levels at Γ, which may be a defect's, lie 1.05, 0.77, 0.81, 1.02 eV apart in the cells. It puts the six levels on each side of the gap 0.37 eV further apart, on average, than r²SCAN does.", "The cells' own indices are 3.467, 3.618, 3.566, 3.560, and those cells' mean density is 4.784 g/cm³."]}, "run_times": ["melt and quench on a learned NEP in LAMMPS, and an anneal on PET-MAD-S 1.6, 6 runs (100 atoms): 1,397 to 1,467 s each on 4 vCPUs (AMD EPYC).", "r²SCAN+rVV10 relaxation in VASP, 6 runs (100 atoms): 383 to 1,181 s each on 16 vCPUs (AMD EPYC, Intel Xeon).", "r²SCAN response to a field in VASP, 4 runs (100 atoms): 1,326 to 2,323 s each on 16 vCPUs (AMD EPYC, Intel Xeon).", "r²SCAN+rVV10 force constants in VASP, 4 runs (100 atoms): 348 to 622 s each on 16 vCPUs (AMD EPYC, Intel Xeon).", "r²SCAN+rVV10 elastic constants in VASP, 6 runs (100 atoms): 581 to 1,309 s each on 16 vCPUs (Intel Xeon).", "HSE06 levels in VASP, 4 runs (100 atoms): 147 to 205 s each on 16 vCPUs (AMD EPYC, Intel Xeon).", "r²SCAN optical spectrum in VASP, 4 runs (100 atoms): 354 to 462 s each on 16 vCPUs (AMD EPYC, Intel Xeon)."]}